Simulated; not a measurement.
{"formula": "Mg4MnTa3N8", "space_group": "R-3m", "property": "relaxed structure and formation energy", "method": {"name": "r²SCAN", "program": "dft", "known_error": "On magnetic metals in our tests, it missed measured formation enthalpies by 0.08 eV per atom and volumes by 2% on average. Its competing phases and elements may have used any of our builds. Put on one zero, their energies agreed within 0.13 meV per atom in nine of ten, but about one magnetic run in fifty ended in another state."}, "notes": ["A learned potential took the relaxation's first steps, and DFT finished it. No distortion of lower symmetry was looked for, except any that an order of spins or orbitals brings, so the crystal may be unstable against one.", "The values with spin–orbit coupling rest on a further run, with no atom moved and the spins started along c. All the others leave it out.", "The hull is built from a list of measured and predicted phases of these elements, in the same method. Most of those were relaxed by a learned potential and then loosely by DFT, which in a few left the potential's cell as it was.", "In our tests the cohesive energies of 22 transition metals missed by 0.4 eV per atom on average, and a compound carries its elements' errors in proportion.", "The states at the Fermi level are averaged over about 0.1 eV.", "A label such as Mg1 counts that element's sites, in the structure's order.", "Our list of phases has no other structure of this formula, so none was compared.", "r²SCAN can give a metal moments that are too large, or that the real one lacks, and can choose the wrong order."], "caution": "Some of these results are doubtful; see the notes after them.", "values": {"formation_energy_eV_per_atom": -1.188, "energy_above_hull_meV_per_atom": 64, "cohesive_energy_eV_per_atom": 5.7, "band_gap_eV": 0.0, "states_at_fermi_level_per_eV_per_atom": 0.3, "unenhanced_sommerfeld_coefficient_mJ_per_K2_per_mol_of_atoms": 0.71, "density_g_per_cm3": 8.06, "volume_Å3_per_atom": 10.39, "magnetic_order": "ferromagnetic", "kind_of_order_is_decided_in_this_method": false, "net_moment_μB_per_formula_unit": 4.48, "formation_energy_with_spin_orbit_eV_per_atom": -1.185, "band_gap_with_spin_orbit_eV": 0.0, "states_at_fermi_level_with_spin_orbit_per_eV_per_atom": 0.29, "dimensions_of_bonding": 3, "is_polar": false, "nearest_neighbours_Å": {"Ta–N": 2.12, "Mg–N": 2.18, "Mn–N": 2.19}, "neighbours": {"Mg1": "6 N at 2.18 Å [MgN₆ octahedron, angles 86 to 94°]", "Mg2": "6 N (2 at 2.21 and 4 at 2.24 Å) [MgN₆ octahedron]", "Mn": "6 N at 2.19 Å and 6 Ta at 3.08 Å [MnN₆ octahedron]", "Ta": "6 N (4 at 2.12 and 2 at 2.15 Å), 4 Ta at 3.08 Å and 2 Mn at 3.08 Å [TaN₆ octahedron]", "N1": "3 Ta at 2.15 Å and 3 Mg at 2.21 Å", "N2": "2 Ta at 2.12 Å, 3 Mg (1 at 2.18 and 2 at 2.24 Å) and 1 Mn at 2.19 Å"}, "shortest_distances_of_other_pairs_Å": {"Mg–Mg": 3.08, "Mg–Mn": 3.1, "Mg–Ta": 3.1}, "lowest_mixture_of_other_formulas": [{"formula": "Mg2TaN3", "space_group": "C2/m", "share_of_atoms": 0.688, "formation_energy_eV_per_atom": -1.323, "structure_is_by_analogy": true}, {"formula": "MgTa2N3", "space_group": "P6_3/mcm", "share_of_atoms": 0.125, "formation_energy_eV_per_atom": -1.404, "structure_is_from": "the Materials Project"}, {"formula": "Mn3N2", "space_group": "I4/mmm", "share_of_atoms": 0.104, "formation_energy_eV_per_atom": -0.585, "structure_is_from": "the Materials Project"}, {"formula": "Ta3N5", "space_group": "Cmcm", "share_of_atoms": 0.083, "formation_energy_eV_per_atom": -1.274, "structure_is_from": "the Materials Project"}], "energy_above_that_mixture_meV_per_atom": 64}, "structure": {"cell": {"a": 6.154, "c": 15.214}, "sites": [["Mg", "3a", 0, 0, 0], ["Mg", "9e", 0.5, 0, 0], ["Mn", "3b", 0, 0, 0.5], ["Ta", "9d", 0.5, 0, 0.5], ["N", "6c", 0, 0, 0.2464], ["N", "18h", 0.1613, 0.8387, 0.0877]], "relaxed_in": "r²SCAN", "before_relaxation": {"source": "a calculated one from the Alexandria database", "space_group": "R-3m", "cell": {"a": 6.138, "c": 15.38}, "sites": [["Mg", "3a", 0, 0, 0], ["Mg", "9e", 0.5, 0, 0], ["Mn", "3b", 0, 0, 0.5], ["Ta", "9d", 0.5, 0, 0.5], ["N", "6c", 0, 0, 0.247], ["N", "18h", 0.1649, 0.8351, 0.0875]]}}, "notes_on_the_results": {"notes": ["Through its 6 N, Mg1 shares edges with 6 Mg and 6 Ta, and corners with 6 Mn. Through its 6 N, Mg2 shares edges with 6 Mg, 2 Mn and 4 Ta, and corners with 6 Ta. Through its 6 N, Mn shares edges with 6 Mg and 6 Ta, and corners with 6 Mg. Through its 6 N, Ta shares edges with 6 Mg, 2 Mn and 4 Ta, and corners with 6 Mg.", "The formation energy is relative to hcp Mg, antiferromagnetic δ-Mn (lower in r²SCAN than its usual form), bcc Ta and N₂ molecules.", "The magnetic order is undecided, since the lowest states are too close to rank with confidence.", "Without a U, r²SCAN may turn an insulating nitride with moments into a metal: in our tests HSE06 opened a gap of over 0.3 eV in 12 of 40 such metals."]}, "run_times": {"relaxation_and_ground_state": ["The learned potential PET-OMat, first guess at the structure, which DFT may not use (16 atoms): 14 s on 4 vCPUs (AMD EPYC).", "r²SCAN single point, 5 runs (16 atoms, spin-polarised): from 8 s (4×4×4 k-mesh, light settings) to 24 s (4×4×4 k-mesh) on 4 vCPUs (Intel Xeon), summing to 70 s.", "r²SCAN single point, 11 runs (spin-polarised): from 6 s (16 atoms, 256 k-points, light settings) to 4.6 min (64 atoms, 432 k-points) on 16 vCPUs, summing to 11 min.", "r²SCAN relaxation, 4 runs (spin-polarised): from 15 s (16 atoms, 320 k-points, 7 steps) to 77 s (32 atoms, 864 k-points, 5 steps) on 16 vCPUs, summing to 3.1 min.", "r²SCAN single point with band energies (16 atoms, 12×12×12 k-mesh, bands at 162 k-points, spin-polarised): 42 s on 16 vCPUs (Intel Xeon).", "r²SCAN single point with density of states (16 atoms, 5×5×5 k-mesh, 10×10×10 k-mesh for the density of states, spin-polarised): 13 s on 16 vCPUs (AMD EPYC).", "r²SCAN+SOC single point with density of states (16 atoms, 5×5×5 k-mesh, 10×10×10 k-mesh for the density of states): 23 s on 16 vCPUs (AMD EPYC).", "Together these used 4.3 vCPU-hours."]}}